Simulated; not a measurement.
{"formula": "ZrFe4Au", "space_group": "F-43m", "property": "electric field gradients and quadrupole couplings", "method": {"name": "r²SCAN", "program": "dft", "known_error": "In our tests on 74 crystals, none a known magnet or with a U, 83 quadrupole couplings lay typically 10% from the measured ones, but small ones can be far off, and in four salts with nearly degenerate d orbitals Fe's Mössbauer splittings were mostly 1.6 to 3 times too large."}, "notes": ["The gradients are for atoms at rest. Vzz is the tensor's principal value of largest size.", "Spin–orbit coupling is left out, which can move the gradients at and beside Au. In our tests it moved some heavy elements' by next to nothing, and Bi's in Bi₂Se₃ by over half.", "The gradients are those of the magnetic state, whose order, uneven filling of the orbitals or slight distortion can give a site a gradient or an asymmetry that the structure's symmetry forbids. Where it makes a site's atoms differ, the largest is given.", "The remaining notes are on the crystal's structure and ground state.", "r²SCAN puts the magnetic metals Cr, Fe and Co too low in energy beside many of their compounds, so one that has been made can seem unstable, most of all where that element is among its competing phases.", "r²SCAN can give a metal moments that are too large, or that the real one lacks, and can choose the wrong order."], "values": {"sites": {"Zr": {"Vzz_1e21_V_per_m2": 0.0}, "Fe": {"Vzz_1e21_V_per_m2": -6.51, "asymmetry": 0.0, "Vzz_axis": "along ⟨111⟩"}, "Au": {"Vzz_1e21_V_per_m2": 0.0}}}, "structure": {"cell": {"a": 6.977}, "sites": [["Zr", "4a", 0, 0, 0], ["Fe", "16e", 0.6259, 0.6259, 0.6259], ["Au", "4c", 0.25, 0.25, 0.25]], "relaxed_in": "r²SCAN", "starting_structure": "a calculated one from the Alexandria database"}, "ground_state": {"method": "r²SCAN", "program": "dft", "energy_above_hull_meV_per_atom": 69, "magnetic_order": "ferrimagnetic"}, "notes_on_the_results": {"notes": ["Among the atoms of Fe, Vzz lies along 4 different directions.", "By Löwdin's projections, Fe's d orbitals hold 6.78 electrons, and dxy + dx²−y² − (dxz + dyz)/2 − dz² is −0.05, with z along the axis of Vzz. These counts move charge from anions to cations, so they compare only between sites with like neighbours, and to about 0.03 electron. A positive imbalance makes Vzz more positive, but uneven p orbitals, which aren't counted, often outweigh it."]}, "run_times": {"this_property": ["r²SCAN single point with electric field gradients (6 atoms, 17×17×17 k-mesh, spin-polarised): 32 s on 16 vCPUs (AMD EPYC).", "r²SCAN single point with electric field gradients (6 atoms, 13×13×13 k-mesh, spin-polarised): 65 s on 4 vCPUs (AMD EPYC).", "r²SCAN single point (6 atoms, 1,024 k-points, spin-polarised): 46 s on 4 vCPUs (AMD EPYC).", "Together these used 16 vCPU-minutes."]}}